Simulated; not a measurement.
{"formula": "La2MnO6", "space_group": "C2/c", "property": "magnetic ordering temperature, exchange couplings and magnons", "method": {"name": "r²SCAN+U (U = 1.7 eV on Mn) fit to collinear orders' energies, with a classical Monte Carlo", "program": "The DFT code and UppASD 6.0.2", "known_error": "On oxides and fluorides with a U it was mostly too low, and came within a quarter of the measured ordering temperature for 7 of 9 in our first test but only 1 of 11 in a second, where it gave 0.1 to 2 times the measured one, and it was far too high for a ferromagnetic iodide."}, "notes": ["These values belong to the calculated collinear order, which may well not be the real one, and another order would have others.", "The couplings are from the energies of collinear orders, with the relaxed crystal held. 16 runs were made, in cells of up to 36 atoms. The k-meshes have 36 to 80 points.", "The Curie–Weiss temperature is much rougher than an ordering temperature, and can have the wrong sign where couplings compete.", "A coupling's neighbours are the number of such pairs that an atom of its first site has, on average.", "With the same couplings, quantum spins S would have mean-field and Curie–Weiss temperatures (S + 1)/S times as large as these classical ones.", "With a U the couplings and magnons may still be too strong. Classical spins order too low, which can hide that in the temperature.", "The remaining notes are on the crystal's structure and ground state.", "In our tests on oxides, the gap in r²SCAN with a U missed measured ones by 0.5 eV on average, and was about as often too wide as too narrow.", "r²SCAN+U can choose the wrong magnetic order, or give one to a crystal that really has none."], "caution": "Some of these results are doubtful; see the notes after them.", "values": {"neel_temperature_K": null, "mean_field_temperature_K": null, "curie_weiss_temperature_K": -2.2, "model_keeps_the_order": null, "magnon_bandwidth_meV": null, "mean_spins_with_what_they_induce_μB": {"Mn": 1.0}, "chief_couplings": [{"pair": "Mn–Mn", "distance_Å": 4.37, "neighbours": 2, "spins": "opposed", "J_meV": -0.26}, {"pair": "Mn–Mn", "distance_Å": 5.83, "neighbours": 2, "spins": "opposed", "J_meV": -0.2}, {"pair": "Mn–Mn", "distance_Å": 7.48, "neighbours": 2, "spins": "half opposed", "J_meV": 0.08}, {"pair": "Mn–Mn", "distance_Å": 7.58, "neighbours": 4, "spins": "half opposed", "J_meV": 0.05}]}, "structure": {"cell": {"a": 14.524, "b": 4.365, "c": 8.439, "beta": 107.08}, "sites": [["La", "8f", 0.1689, 0.0073, 0.0844], ["Mn", "4e", 0, 0.4609, 0.25], ["O", "8f", 0.0012, 0.2366, 0.4067], ["O", "8f", 0.096, 0.3225, 0.7965], ["O", "8f", 0.2439, 0.4818, 0.622]], "relaxed_in": "r²SCAN+U (U = 1.7 eV on Mn)", "starting_structure": "a guess, made by putting other elements into another crystal's structure, and relaxing or resizing it with learned potentials"}, "ground_state": {"method": "r²SCAN+U", "program": "dft", "energy_above_hull_meV_per_atom": 87, "magnetic_order": "antiferromagnetic", "kind_of_order_is_decided_in_this_method": false}, "notes_on_the_results": {"notes": ["They are fitted to E = −Σ J e·e over pairs of unit vectors, so a positive J favours parallel spins. There are 7 couplings, out to 8.4 Å, which take in those of longer bonds. Of the couplings, 3 are too small to tell from none, and taken as none. The fit has no separate term for one bond within that reach, at 6.32 Å, so its coupling is either missing or taken in by others. The fit misses the energies by 0.06 meV per spin, where those energies span 1.2 meV per spin. So large a misfit could hide weak couplings that matter, so the results are rough.", "All of one atom's couplings add up to: Mn +0.92 meV. In such a sum each counts as positive where it favours this order. In the model, parallel spins lie 0.75 meV per spin above this order, with the structure held.", "Cooled in UppASD, the model ends in a spiral or canted state, 0.01 meV per spin below this order. That gain is 2.9% of the cooled state's energy. In that state the Mn–Mn pairs at 7.48 Å that are opposed in this order have a mean cosine of +0.36, and the Mn–Mn pairs at 7.58 Å that are opposed in this order have a mean cosine of 0.00. The gain is under twice what the fit misses its own energies by, so it doesn't show which state is really lower.", "In a classical Monte Carlo (UppASD) the cooled state orders at 1.9 K, against 3.7 K in mean field. Since that state isn't the collinear order that was calculated, neither of its temperatures is given as a value.", "The remaining notes are on the crystal's structure and ground state.", "The magnetic order is undecided, since the lowest states are too close to rank with confidence.", "The gap depends on the order: in r²SCAN+U and on the same k-points, another state, with a net moment of 1.0 μB per formula unit, has a gap that is 0.41 eV narrower."]}, "run_times": {"this_property": ["r²SCAN+U single point, 16 runs (spin-polarised): from 13 s (36 atoms, 36 k-points) to 43 s (36 atoms, 40 k-points) on 16 vCPUs, summing to 6.5 min.", "UppASD, classical Heisenberg Monte Carlo temperature scan with the model's ground state (4 spins and 20 couplings per cell, supercells of some thousands of spins): 32 s on 16 vCPUs (AMD EPYC).", "Together these used 1.9 vCPU-hours."]}}